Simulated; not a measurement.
{"formula": "CaMg2Rh3O8", "space_group": "R3m", "property": "altermagnetism and spin splitting", "method": {"name": "r²SCAN", "program": "dft", "known_error": "Its classing of a given order agreed with a second analysis for all 137 antiferromagnets in our tests, so it is as sure as the calculated order and structure."}, "notes": ["These values belong to the calculated collinear order, which may well not be the real one, and another order would have others.", "The remaining notes are on the crystal's structure and ground state.", "Without a U, r²SCAN can turn an insulating oxide or halide with moments into a metal.", "r²SCAN can give a metal moments that are too large, or that the real one lacks, and can choose the wrong order."], "values": {"is_altermagnet": false, "largest_spin_moment_within_a_sphere_μB": 0.17}, "structure": {"cell": {"a": 6.207, "c": 14.661}, "sites": [["Ca", "3a", 0, 0, 0], ["Mg", "3a", 0, 0, 0.2382], ["Mg", "3a", 0, 0, 0.6151], ["Rh", "9b", 0.1678, 0.8322, 0.4511], ["O", "3a", 0, 0, 0.3785], ["O", "3a", 0, 0, 0.8509], ["O", "9b", 0.1428, 0.8572, 0.7097], ["O", "9b", 0.1785, 0.8215, 0.1941]], "relaxed_in": "r²SCAN", "starting_structure": "a calculated one from the Alexandria database"}, "ground_state": {"method": "r²SCAN", "program": "dft", "energy_above_hull_meV_per_atom": 61, "magnetic_order": "antiferromagnetic"}, "notes_on_the_results": {"notes": ["In the calculated order, spins are parallel out to 3.12 Å, and opposed in all of the Rh–Rh pairs at 5.21 Å and in none at 5.38 Å. The real crystal's pattern can be another.", "It isn't an altermagnet, since a translation takes one spin's atoms to the other's, which makes the two spins' bands the same at every k-point. None of the orders that were searched is one."]}}